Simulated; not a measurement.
{"formula": "HfCoNiSn", "space_group": "F-43m", "property": "plasma frequency and Fermi velocity", "method": {"name": "r²SCAN", "program": "The DFT code and BoltzTraP2 26.3.1", "known_error": "In our tests on 28 metals, its plasma frequencies missed the measured ones by 13% in the median and were mostly too high, most of all in the magnets Fe and FeSn, at 1.7 and 2.6 times the measured."}, "notes": ["BoltzTraP2 interpolated the bands from 1248 irreducible k-points. The sums over the Fermi surface are at 300 K, without spin–orbit coupling, averaged over magnetic domains. The plasma frequency is Drude's, unscreened. All electrons are taken to have one mean free path λ, which isn't calculated. Correlations that make electrons heavier are left out.", "These are the figures of the magnetic order that is given, and can change much with that order.", "The remaining notes are on the crystal's structure and ground state.", "r²SCAN puts the magnetic metals Cr, Fe and Co too low in energy beside many of their compounds, so one that has been made can seem unstable, most of all where that element is among its competing phases.", "r²SCAN can give a metal moments that are too large, or that the real one lacks, and can choose the wrong order."], "caution": "The crystal's structure or ground state is in some doubt; see the notes after the results.", "values": {"plasma_frequency_eV": 1.88, "rms_fermi_velocity_1e5_m_per_s": 2.37, "resistivity_times_mean_free_path_1e-16_ohm_m2": 37.0}, "structure": {"cell": {"a": 6.244}, "sites": [["Hf", "4a", 0, 0, 0], ["Co", "4c", 0.25, 0.25, 0.25], ["Ni", "4d", 0.75, 0.75, 0.75], ["Sn", "4b", 0.5, 0.5, 0.5]], "relaxed_in": "r²SCAN", "starting_structure": "a calculated one from the Open Quantum Materials Database"}, "ground_state": {"method": "r²SCAN", "program": "dft", "energy_above_hull_meV_per_atom": 131, "magnetic_order": "antiferromagnetic"}, "notes_on_the_results": {"notes": ["On their own k-mesh, these sums have 0.37 states per eV and atom at the Fermi level.", "The remaining notes are on the crystal's structure and ground state.", "In its magnetic order, a distortion strains the crystal by up to 0.3% and shifts atoms by up to 0.02 Å, which is averaged out in the structure that is given."]}, "run_times": {"this_property": ["r²SCAN single point with band energies, 8 runs (8 atoms, 864 k-points, spin-polarised): from 21 s (bands at 169 k-points) to 56 s (bands at 624 k-points) on 16 vCPUs, summing to 5.7 min.", "BoltzTraP2, band interpolation and Boltzmann transport, 4 runs (8 atoms, 6 bands): from 5 s (88 irreducible k-points) to 16 s (1,248 irreducible k-points) on 4 vCPUs (AMD EPYC), summing to 33 s.", "Together these used 93 vCPU-minutes."]}}